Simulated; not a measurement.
{"formula": "CaLaPdAg", "space_group": "F-43m", "property": "relaxed structure and formation energy", "method": {"name": "r²SCAN", "program": "dft", "known_error": "On alloys and other crystals with few anions or none in our tests, it missed measured formation enthalpies by 0.05 eV per atom and volumes by 1.5% on average. Its competing phases and elements may have used any of our builds. Put on one zero, their energies agreed within 0.13 meV per atom in nine of ten, but about one magnetic run in fifty ended in another state."}, "notes": ["A learned potential took the relaxation's first steps, and DFT finished it. No distortion of lower symmetry was looked for, except any that an order of spins or orbitals brings, so the crystal may be unstable against one.", "The hull is built from a list of measured and predicted phases of these elements, in the same method. Most of those were relaxed by a learned potential and then loosely by DFT, which in a few left the potential's cell as it was.", "In our tests the cohesive energies of 22 transition metals missed by 0.4 eV per atom on average, and a compound carries its elements' errors in proportion.", "The states at the Fermi level are averaged over about 0.1 eV.", "Our list of phases has no other structure of this formula, so none was compared."], "structure": {"cell": {"a": 7.339}, "sites": [["Ca", "4a", 0, 0, 0], ["La", "4b", 0.5, 0.5, 0.5], ["Pd", "4c", 0.25, 0.25, 0.25], ["Ag", "4d", 0.75, 0.75, 0.75]], "relaxed_in": "r²SCAN", "before_relaxation": {"source": "a calculated one from the Alexandria database", "space_group": "F-43m", "cell": {"a": 7.378}, "sites": [["Ca", "4a", 0, 0, 0], ["La", "4b", 0.5, 0.5, 0.5], ["Pd", "4c", 0.25, 0.25, 0.25], ["Ag", "4d", 0.75, 0.75, 0.75]]}}, "values": {"formation_energy_eV_per_atom": -0.509, "energy_above_hull_meV_per_atom": 66, "cohesive_energy_eV_per_atom": 3.75, "band_gap_eV": 0.0, "states_at_fermi_level_per_eV_per_atom": 0.65, "unenhanced_sommerfeld_coefficient_mJ_per_K2_per_mol_of_atoms": 1.53, "density_g_per_cm3": 6.61, "volume_Å3_per_atom": 24.7, "magnetic_order": "none", "dimensions_of_bonding": 3, "is_polar": false, "nearest_neighbours_Å": {"Ca–Ag": 3.18, "Ca–Pd": 3.18, "La–Pd": 3.18}, "neighbours": {"Ca": "4 Ag at 3.18 Å, 4 Pd at 3.18 Å and 6 La at 3.67 Å", "La": "4 Pd at 3.18 Å, 4 Ag at 3.18 Å and 6 Ca at 3.67 Å", "Pd": "4 Ca at 3.18 Å, 4 La at 3.18 Å and 6 Ag at 3.67 Å", "Ag": "4 Ca at 3.18 Å, 4 La at 3.18 Å and 6 Pd at 3.67 Å"}, "lowest_mixture_of_other_formulas": [{"formula": "CaAg", "space_group": "Cmcm", "share_of_atoms": 0.5, "formation_energy_eV_per_atom": -0.306, "structure_is_from": "the Materials Project"}, {"formula": "LaPd", "space_group": "Cmcm", "share_of_atoms": 0.5, "formation_energy_eV_per_atom": -0.844, "structure_is_from": "the Materials Project"}], "energy_above_that_mixture_meV_per_atom": 66}, "notes_on_the_results": {"notes": ["The formation energy is relative to fcc Ca, double hcp La, fcc Pd (ferromagnetic in r²SCAN, unlike the real metal; the moments lower that metal by about 10 meV per Pd atom) and fcc Ag.", "No lower state came from starting with parallel or opposed spins."]}, "run_times": {"relaxation_and_ground_state": ["The learned potential PET-MAD, first guess at the structure, which DFT may not use (4 atoms): 11 s on 4 vCPUs (Intel Xeon).", "r²SCAN single point, 9 runs: from 6 s (4 atoms, 7×7×7 k-mesh, spin-polarised, light settings) to 26 s (8 atoms, 256 k-points, spin-polarised, light settings) on 4 vCPUs (AMD EPYC), summing to 1.8 min.", "r²SCAN relaxation, 2 runs (4 atoms, 4 steps): 13 s (7×7×7 k-mesh) and 30 s (13×13×13 k-mesh) on 4 vCPUs (AMD EPYC).", "r²SCAN single point with band energies (4 atoms, 432 k-points, bands at 96 k-points): 9 s on 4 vCPUs (AMD EPYC).", "Together these used 11 vCPU-minutes."]}}